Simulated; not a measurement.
{"formula": "Rb2TiO3", "space_group": "Cmce", "property": "large polarons", "method": {"name": "r²SCAN, by Fröhlich's model and Feynman's solution of it, from the band masses, the Born charges and the vibrations at Γ", "program": "dft", "known_error": "In our tests on six simple semiconductors and halides, the electrons' coupling lay within 20% of the value that follows from measurements in five (listed by Devreese, arXiv:cond-mat/0004497) and was half of it in CuCl (whose measured phonon we took from memory), and holes, edges of d or f bands and compounds of Pb, Bi or Po weren't tested."}, "notes": ["Masses are in electron masses, at the polar phonons' energy from each band edge, and α is the Fröhlich coupling. The model leaves out short-range forces, which can trap a carrier whatever its α.", "Here k is in the reciprocal vectors of the cell that is given.", "The remaining notes are on the crystal's structure and ground state.", "A real form can lie above another if it is made at high pressure or temperature. DFT can also misrank two forms, as r²SCAN puts rutile above anatase, and hcp Co above bcc.", "In a wide-gap oxide of Ti, V, Nb, Ta, Mo or W, the gap in r²SCAN is typically 0 to 15% below the measured edge of absorption, by our tests."], "structure": {"cell": {"a": 6.008, "b": 11.936, "c": 13.338}, "sites": [["Rb", "8f", 0, 0.0578, 0.1368], ["Rb", "8f", 0, 0.131, 0.5738], ["Ti", "8f", 0, 0.2456, 0.33], ["O", "8e", 0.25, 0.2775, 0.25], ["O", "8f", 0, 0.1018, 0.362], ["O", "8f", 0, 0.1684, 0.9378]], "relaxed_in": "r²SCAN", "starting_structure": "a calculated one from the Materials Project"}, "values": {"electron_frohlich_coupling": 7.8, "electron_polaron_binding_meV": null, "electron_polaron_mass_m_e": null, "hole_frohlich_coupling": null, "hole_polaron_binding_meV": null, "hole_polaron_mass_m_e": null, "mean_longitudinal_polar_phonon_meV": 38}, "ground_state": {"method": "r²SCAN", "program": "dft", "energy_above_hull_meV_per_atom": 6, "magnetic_order": "none"}, "notes_on_the_results": {"notes": ["ε∞ is 2.85 and ε₀ is 7.75, and 1/ε∞ − 1/ε₀, as a mean over directions, is 0.222. The longitudinal polar modes that screen most lie between 16 and 105 meV. One mean stands for them only roughly.", "Electrons, at Γ: the conductivity mass is 2.3, and α uses ⟨√m⟩² = 2.9. Summed over the polar modes, α is 7.80, and with a mean phonon of 37 meV the length √(ħ/2mω) is 5.9 Å. The polaron is bound by 348 meV, and its mass is 120. With the band's anisotropy, the coupling adds to the polaron's mass, to first order, as α = 11.07 would in a round band. By direction and band, the masses run from about 0.87 to 16 or more, so one mass stands for them only roughly. The polaron's binding and mass count as no value, since so strongly coupled a carrier may well trap itself and hop, which a large polaron's model doesn't describe.", "Holes, at a point near k = (0.27, 1, 0): by our interpolation, one of their bands is flat, or curves the other way, in some direction, so no mass is given, and the model isn't applied.", "Each band within 0.12 eV of an edge is calculated out to 0.4 Å⁻¹ from it, and interpolated smoothly between the calculated directions. The conductivity mass is from the carriers' mean squared speed in those bands, by Boltzmann's weights. Their kT is set to two fifths of the phonons' energy, so that a parabolic band's current would be carried at that energy.", "For the coupling and the range of masses, a band is taken as a parabola in each direction, which understates α and the polaron's mass where it flattens further out. Where it doesn't reach the phonons' energy, the parabola is fitted where it comes nearest to that, and is rough. In the coupling, a split-off band counts by its Boltzmann factor at 300 K, or is left out if it's over 0.04 eV away and flat in some direction. A polaron's mass is the conductivity mass times the factor that Feynman's whole solution gives for the ellipsoid that best fits its band.", "The remaining notes are on the crystal's structure and ground state.", "The crystal lies 6 meV per atom above another structure of this formula, one built by analogy with a form of K₂TiO₃, in space group Cmcm."]}, "run_times": {"this_property": ["r²SCAN DFPT Γ-point phonons, permittivity and Born charges with their ground state (24 atoms, 24 k-points, further k-points of its own for the field's response): 44 s on 16 vCPUs (AMD EPYC).", "r²SCAN single point with band energies, 2 runs (24 atoms, 24 k-points): 15 s (bands at 56 k-points) and 18 s (bands at 99 k-points) on 16 vCPUs (AMD EPYC).", "r²SCAN single point with band energies, 3 runs (24 atoms, 24 k-points): from 12 s (bands at 1 k-point) to 17 s (bands at 5 k-points) on 4 vCPUs (AMD EPYC), summing to 43 s.", "Together these used 23 vCPU-minutes."]}}